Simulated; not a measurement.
{"pair": "Ti–Ni", "atomic_numbers": [22, 28], "series": ["Short-range repulsion between Ti and another atom", "Short-range repulsion between Ni and another atom"], "about": "The energy of two neutral atoms as they're pushed together, over that of the separate atoms in the same method. It sets how an ion scatters and slows in plasma etching, sputtering and implantation. Each value is that of the lowest electronic state found with the nuclei at rest. A real collision can be too fast to stay in that state, and can eject electrons, and in a solid the neighbours change the last few eV.", "method": "All-electron calculations in PySCF, spin-unrestricted, with scalar relativity (spin-free X2C), Gaussian nuclei, density fitting and no spin–orbit coupling. The basis is Dyall's uncontracted all-electron triple-zeta one, to which we added even-tempered diffuse functions, and d and f functions in its gaps. It has no counterpoise correction. Of the functionals, r²SCAN is the main one, and only ωB97M-V has a term for dispersion.", "search": "At each distance r²SCAN searched the spins and the numbers of filled σ, π, δ and φ orbitals, in the like double-zeta basis, with real orbitals and the symmetry C2v. It moved one electron at a time, tried the neighbouring distances' configurations and orbitals, and tried opposite spins on the two atoms. The other methods ranked up to twelve of its configurations within 2 eV of its lowest, in that basis. Its own lowest few and each of theirs were then run in the triple-zeta basis, where each method gives its lowest. They all start from r²SCAN's orbitals, so they can miss a state that it puts higher or lacks, as where Hartree–Fock would part the two spins further, or slide into another of the same symmetry. No solution's stability was tested, so one may be a saddle point, and too high. For each free atom, up to eight within 2 eV were run in every method. A d-block atom was also run from every high-spin filling of its s and d orbitals, and of their hybrids. Under about 100 eV, Hartree–Fock then made a like search of its own for the pair, and gives the lower of its two results. MP2 and CCSD(T) weren't run on that search's states.", "correlated_methods": "CCSD(T) is unrestricted MP2 in the triple-zeta basis, plus the difference between CCSD(T) and MP2 in the double-zeta one, without its highest empty orbitals. For the pair it's the lowest over the configurations that are lowest in r²SCAN, ωB97M-V or MP2. A run with an amplitude over 0.6 has broken down, and isn't counted, for the pair or for an atom. CCSD(T) also needs the same Hartree–Fock determinant in both bases. So under 100 eV it isn't given where a jump in the difference between their MP2 correlation energies suggests otherwise, as at about 0.2% of points. MP2 and CCSD(T) correlate the outer 30 of the 50 electrons, and are given only at distances where a gap still lies between those and the rest. In MP2 tests of four heavy pairs that freeze shallow shells, that raised the repulsion by up to 4% at 20 to 110 eV, and by up to 16% at a few eV.", "formulas": "ZBL, Kr–C and Molière aren't calculations of this pair. They're the general screened Coulomb formulas that simulators of sputtering and implantation use, with the last two on Firsov's screening length, as in SDTrimSP's manual (Mutzke et al., report IPP 2019-02).", "numerical_checks": "A sample of 89 pairs was searched again, about twice as widely. Atoms with open d shells are the hardest to search, and there is one such atom in 39 of those pairs, and two in 14. Of the sample's 1845 distances, the second search was over 0.05 eV lower at 5 (at worst by 0.08 eV, for Mg–La at 2.2 Å, or 4% of its energy of 2.11 eV), and the first at 4 (at worst by 0.12 eV, for Br–Zr at 2 Å, or 7.1% of its energy of -1.67 eV). At 24 test geometries of 12 pairs, a much finer grid, exact integrals on the same density, and dropping fewer nearly dependent functions each moved r²SCAN's repulsion by at most 0.004 eV, and at most 0.7%.", "lab_check": "This sort of pair hasn't been checked against measurements, which we have only for pairs of noble gases. Pairs of noble gases missed our check against 26 curves of 14 pairs, which were fitted to the scattering of fast beams between 1954 and 1974, and mostly come from one review (Leonas, Sov. Phys. Usp. 15, 266 (1973)). At the middles of those curves, from 0.4 to 78 eV, r²SCAN's closest approach is off by a mean 5.4% (the mark was 5%, the signed mean is +3.7% and the worst 13%), CCSD(T)'s by 5.4% and the ZBL formula's by 9.7%. In its changes between pairs, of a mean 0.61 Å, r²SCAN is off by 21% (the mark was a third), with the right sign in 219 of the 222 over 0.1 Å.", "doubts": ["CCSD(T) puts the free Ti atom's configuration that is lowest in r²SCAN 0.9 eV over another. So the two methods' curves end in unlike atoms, and r²SCAN's last few eV are less sure, as are the formulas' errors against them.", "Some of these results are doubtful; see the notes after them."], "free_atoms_in_r²SCAN": {"Ti": {"spin": 4, "highest_filled_level_eV": -2.77, "spin_in_other_methods": {"PBE0": 2, "ωB97M-V": 2, "Hartree–Fock": 2, "MP2": 2, "CCSD(T)": 2}}, "Ni": {"spin": 2, "highest_filled_level_eV": -5.01}}, "energies_eV": [{"distance_Å": 0.2, "r²SCAN": 11325.4, "LDA": 11303.4, "PBE0": 11320.7, "ωB97M-V": 11326.5, "Hartree–Fock": 11335.7, "MP2": 11333.5, "CCSD(T)": 11333.1, "ZBL": 11140.2, "Kr–C": 11178.7, "Molière": 10842.0}, {"distance_Å": 0.25, "r²SCAN": 6887.0, "LDA": 6870.0, "PBE0": 6883.0, "ωB97M-V": 6887.4, "Hartree–Fock": 6892.2, "MP2": 6891.4, "CCSD(T)": 6890.6, "ZBL": 6885.3, "Kr–C": 6988.5, "Molière": 6914.7}, {"distance_Å": 0.3, "r²SCAN": 4414.1, "LDA": 4400.3, "PBE0": 4411.0, "ωB97M-V": 4414.8, "Hartree–Fock": 4417.2, "MP2": 4416.9, "CCSD(T)": 4416.1, "ZBL": 4503.0, "Kr–C": 4622.6, "Molière": 4708.6}, {"distance_Å": 0.35, "r²SCAN": 2983.2, "LDA": 2971.3, "PBE0": 2980.8, "ωB97M-V": 2983.9, "Hartree–Fock": 2986.5, "MP2": 2986.1, "ZBL": 3071.1, "Kr–C": 3182.1, "Molière": 3356.7}, {"distance_Å": 0.4, "r²SCAN": 2111.1, "LDA": 2101.0, "PBE0": 2109.2, "ωB97M-V": 2111.9, "Hartree–Fock": 2115.1, "MP2": 2113.6, "CCSD(T)": 2113.1, "ZBL": 2164.3, "Kr–C": 2257.7, "Molière": 2472.8}, {"distance_Å": 0.45, "r²SCAN": 1535.4, "LDA": 1526.9, "PBE0": 1534.2, "ωB97M-V": 1536.7, "Hartree–Fock": 1540.9, "MP2": 1538.3, "CCSD(T)": 1538.2, "ZBL": 1566.1, "Kr–C": 1640.9, "Molière": 1865.8}, {"distance_Å": 0.5, "r²SCAN": 1085.4, "LDA": 1078.3, "PBE0": 1084.2, "ωB97M-V": 1086.5, "Hartree–Fock": 1089.5, "MP2": 1086.5, "CCSD(T)": 1086.8, "ZBL": 1158.1, "Kr–C": 1216.5, "Molière": 1433.1}, {"distance_Å": 0.6, "r²SCAN": 550.3, "LDA": 545.6, "PBE0": 549.7, "ωB97M-V": 551.5, "Hartree–Fock": 553.3, "MP2": 550.5, "CCSD(T)": 551.0, "ZBL": 666.7, "Kr–C": 701.7, "Molière": 878.1}, {"distance_Å": 0.7, "r²SCAN": 298.0, "LDA": 294.3, "PBE0": 297.8, "ωB97M-V": 299.2, "Hartree–Fock": 301.9, "MP2": 297.8, "CCSD(T)": 298.7, "ZBL": 404.3, "Kr–C": 425.7, "Molière": 556.9}, {"distance_Å": 0.8, "r²SCAN": 171.3, "LDA": 168.1, "PBE0": 171.4, "ωB97M-V": 172.6, "Hartree–Fock": 176.6, "MP2": 170.6, "CCSD(T)": 172.2, "ZBL": 254.8, "Kr–C": 268.4, "Molière": 361.5}, {"distance_Å": 0.9, "r²SCAN": 101.6, "LDA": 98.61, "PBE0": 101.9, "ωB97M-V": 102.9, "Hartree–Fock": 108.2, "MP2": 100.5, "CCSD(T)": 102.9, "ZBL": 165.4, "Kr–C": 174.4, "Molière": 238.6}, {"distance_Å": 1.0, "r²SCAN": 59.9, "LDA": 57.03, "PBE0": 60.36, "ωB97M-V": 61.31, "Hartree–Fock": 67.52, "MP2": 58.66, "CCSD(T)": 61.18, "ZBL": 110.0, "Kr–C": 115.9, "Molière": 159.5}, {"distance_Å": 1.1, "r²SCAN": 34.31, "LDA": 31.53, "PBE0": 34.96, "ωB97M-V": 35.8, "Hartree–Fock": 42.69, "MP2": 32.17, "CCSD(T)": 35.49, "ZBL": 74.68, "Kr–C": 78.44, "Molière": 107.8}, {"distance_Å": 1.2, "r²SCAN": 18.84, "LDA": 16.1, "PBE0": 19.64, "ωB97M-V": 20.41, "Hartree–Fock": 27.64, "MP2": 16.03, "CCSD(T)": 19.91, "ZBL": 51.6, "Kr–C": 53.83, "Molière": 73.41}, {"distance_Å": 1.3, "r²SCAN": 9.674, "LDA": 6.925, "PBE0": 10.55, "ωB97M-V": 11.27, "Hartree–Fock": 18.83, "MP2": 6.506, "CCSD(T)": 10.51, "ZBL": 36.23, "Kr–C": 37.36, "Molière": 50.35}, {"distance_Å": 1.4, "r²SCAN": 4.312, "LDA": 1.76, "PBE0": 5.28, "ωB97M-V": 5.965, "Hartree–Fock": 13.7, "CCSD(T)": 5.045, "ZBL": 25.81, "Kr–C": 26.16, "Molière": 34.75}, {"distance_Å": 1.5, "r²SCAN": 1.232, "LDA": -1.256, "PBE0": 2.264, "ωB97M-V": 2.943, "Hartree–Fock": 10.53, "CCSD(T)": 2.23, "ZBL": 18.63, "Kr–C": 18.45, "Molière": 24.1}, {"distance_Å": 1.6, "r²SCAN": -0.533, "LDA": -2.964, "PBE0": 0.538, "ωB97M-V": 1.227, "Hartree–Fock": 8.138, "MP2": -3.14, "CCSD(T)": 0.135, "ZBL": 13.62, "Kr–C": 13.09, "Molière": 16.79}, {"distance_Å": 1.8, "r²SCAN": -2.08, "LDA": -4.393, "PBE0": -1.029, "ωB97M-V": -0.345, "Hartree–Fock": 4.983, "MP2": -2.993, "CCSD(T)": -0.978, "ZBL": 7.527, "Kr–C": 6.684, "Molière": 8.243}], "closest_approach": {"about": "The turning point of a head-on collision with that energy in the centre-of-mass frame, by interpolating each method's energies.", "values": [{"energy_eV": 1, "distance_Å": {"r²SCAN": 1.51, "LDA": 1.421, "PBE0": 1.567, "ωB97M-V": 1.617, "MP2": 1.404, "CCSD(T)": 1.549, "ZBL": 2.586, "Kr–C": 2.387, "Molière": 2.412}, "formulas'_errors_in_%_of_r²SCAN's_distance": {"ZBL": 71.2, "Kr–C": 58.0, "Molière": 59.7}, "of_the_methods_but_Hartree–Fock": {"spread_in_%_of_r²SCAN's_distance": 14.1, "against_ZBL": "all stop the atoms closer together"}}, {"energy_eV": 3, "distance_Å": {"r²SCAN": 1.436, "LDA": 1.37, "PBE0": 1.47, "ωB97M-V": 1.497, "MP2": 1.352, "CCSD(T)": 1.469, "ZBL": 2.139, "Kr–C": 2.044, "Molière": 2.09}, "formulas'_errors_in_%_of_r²SCAN's_distance": {"ZBL": 48.9, "Kr–C": 42.3, "Molière": 45.5}, "of_the_methods_but_Hartree–Fock": {"spread_in_%_of_r²SCAN's_distance": 10.1, "against_ZBL": "all stop the atoms closer together"}}, {"energy_eV": 10, "distance_Å": {"r²SCAN": 1.295, "LDA": 1.26, "PBE0": 1.308, "ωB97M-V": 1.319, "Hartree–Fock": 1.52, "MP2": 1.257, "CCSD(T)": 1.307, "ZBL": 1.702, "Kr–C": 1.68, "Molière": 1.745}, "formulas'_errors_in_%_of_r²SCAN's_distance": {"ZBL": 31.4, "Kr–C": 29.7, "Molière": 34.7}, "of_the_methods_but_Hartree–Fock": {"spread_in_%_of_r²SCAN's_distance": 4.8, "against_ZBL": "all stop the atoms closer together"}}, {"energy_eV": 30, "distance_Å": {"r²SCAN": 1.123, "LDA": 1.108, "PBE0": 1.127, "ωB97M-V": 1.132, "Hartree–Fock": 1.18, "MP2": 1.111, "CCSD(T)": 1.13, "ZBL": 1.355, "Kr–C": 1.361, "Molière": 1.44}, "formulas'_errors_in_%_of_r²SCAN's_distance": {"ZBL": 20.7, "Kr–C": 21.2, "Molière": 28.2}, "of_the_methods_but_Hartree–Fock": {"spread_in_%_of_r²SCAN's_distance": 2.1, "against_ZBL": "all stop the atoms closer together"}}, {"energy_eV": 100, "distance_Å": {"r²SCAN": 0.903, "LDA": 0.897, "PBE0": 0.904, "ωB97M-V": 0.906, "Hartree–Fock": 0.916, "MP2": 0.901, "CCSD(T)": 0.906, "ZBL": 1.024, "Kr–C": 1.037, "Molière": 1.119}, "formulas'_errors_in_%_of_r²SCAN's_distance": {"ZBL": 13.4, "Kr–C": 14.9, "Molière": 23.9}, "of_the_methods_but_Hartree–Fock": {"spread_in_%_of_r²SCAN's_distance": 0.9, "against_ZBL": "all stop the atoms closer together"}}, {"energy_eV": 300, "distance_Å": {"r²SCAN": 0.699, "LDA": 0.697, "PBE0": 0.699, "ωB97M-V": 0.7, "Hartree–Fock": 0.701, "MP2": 0.699, "CCSD(T)": 0.699, "ZBL": 0.764, "Kr–C": 0.775, "Molière": 0.844}, "formulas'_errors_in_%_of_r²SCAN's_distance": {"ZBL": 9.3, "Kr–C": 10.9, "Molière": 20.8}, "of_the_methods_but_Hartree–Fock": {"spread_in_%_of_r²SCAN's_distance": 0.4, "against_ZBL": "all stop the atoms closer together"}}, {"energy_eV": 1000, "distance_Å": {"r²SCAN": 0.512, "LDA": 0.511, "PBE0": 0.512, "ωB97M-V": 0.512, "Hartree–Fock": 0.512, "MP2": 0.512, "CCSD(T)": 0.512, "ZBL": 0.526, "Kr–C": 0.534, "Molière": 0.573}, "formulas'_errors_in_%_of_r²SCAN's_distance": {"ZBL": 2.7, "Kr–C": 4.4, "Molière": 11.9}, "of_the_methods_but_Hartree–Fock": {"spread_in_%_of_r²SCAN's_distance": 0.2, "against_ZBL": "all stop the atoms closer together"}}, {"energy_eV": 3000, "distance_Å": {"r²SCAN": 0.3492, "LDA": 0.3487, "PBE0": 0.3491, "ωB97M-V": 0.3493, "Hartree–Fock": 0.3494, "MP2": 0.3494, "CCSD(T)": 0.3496, "ZBL": 0.3532, "Kr–C": 0.3583, "Molière": 0.3679}, "formulas'_errors_in_%_of_r²SCAN's_distance": {"ZBL": 1.1, "Kr–C": 2.6, "Molière": 5.3}, "of_the_methods_but_Hartree–Fock": {"spread_in_%_of_r²SCAN's_distance": 0.2, "against_ZBL": "all stop the atoms closer together"}}]}, "momentum_transfer_cross_section": {"about": "The classical scattering integral of 1 − cos θ over the impact area, at that energy in the centre-of-mass frame, by our own quadrature. A calculated curve counts only where it's positive, so the pair's attraction is left out. The nuclear stopping is the energy that the moving atom loses to one at rest, integrated over the impact area, and so is that area times half its loss in a head-on collision. It's for the elements' mean masses, and leaves out electronic stopping.", "values": [{"energy_eV": 100, "area_Å²": {"r²SCAN": 2.98, "LDA": 2.94, "PBE0": 2.98, "ωB97M-V": 2.99, "MP2": 2.97, "CCSD(T)": 3.0, "ZBL": 3.92, "Kr–C": 4.02, "Molière": 4.61}, "formulas'_errors_in_%_of_r²SCAN's_area": {"ZBL": 31.6, "Kr–C": 34.9, "Molière": 55.0}, "nuclear_stopping": {"Ti on Ni": {"energy_in_the_laboratory_eV": 182, "eV_Å²": {"r²SCAN": 268.0, "ZBL": 352.0}}, "Ni on Ti": {"energy_in_the_laboratory_eV": 223, "eV_Å²": {"r²SCAN": 328.0, "ZBL": 432.0}}}}, {"energy_eV": 300, "area_Å²": {"r²SCAN": 1.85, "LDA": 1.83, "PBE0": 1.84, "ωB97M-V": 1.85, "MP2": 1.85, "CCSD(T)": 1.85, "ZBL": 2.25, "Kr–C": 2.32, "Molière": 2.74}, "formulas'_errors_in_%_of_r²SCAN's_area": {"ZBL": 22.0, "Kr–C": 25.8, "Molière": 48.7}, "nuclear_stopping": {"Ti on Ni": {"energy_in_the_laboratory_eV": 545, "eV_Å²": {"r²SCAN": 497.0, "ZBL": 607.0}}, "Ni on Ti": {"energy_in_the_laboratory_eV": 668, "eV_Å²": {"r²SCAN": 610.0, "ZBL": 744.0}}}}, {"energy_eV": 1000, "area_Å²": {"r²SCAN": 1.01, "LDA": 1.0, "PBE0": 1.01, "ωB97M-V": 1.01, "MP2": 1.01, "CCSD(T)": 1.01, "ZBL": 1.12, "Kr–C": 1.15, "Molière": 1.35}, "formulas'_errors_in_%_of_r²SCAN's_area": {"ZBL": 10.9, "Kr–C": 14.6, "Molière": 34.6}, "nuclear_stopping": {"Ti on Ni": {"energy_in_the_laboratory_eV": 1816, "eV_Å²": {"r²SCAN": 904.0, "ZBL": 1000.0}}, "Ni on Ti": {"energy_in_the_laboratory_eV": 2226, "eV_Å²": {"r²SCAN": 1110.0, "ZBL": 1230.0}}}}, {"energy_eV": 3000, "area_Å²": {"r²SCAN": 0.52, "LDA": 0.518, "PBE0": 0.519, "ωB97M-V": 0.52, "MP2": 0.52, "CCSD(T)": 0.52, "ZBL": 0.531, "Kr–C": 0.549, "Molière": 0.606}, "formulas'_errors_in_%_of_r²SCAN's_area": {"ZBL": 2.2, "Kr–C": 5.6, "Molière": 16.6}, "nuclear_stopping": {"Ti on Ni": {"energy_in_the_laboratory_eV": 5447, "eV_Å²": {"r²SCAN": 1400.0, "ZBL": 1430.0}}, "Ni on Ti": {"energy_in_the_laboratory_eV": 6679, "eV_Å²": {"r²SCAN": 1720.0, "ZBL": 1750.0}}}}]}, "electronic_states": {"about": "In r²SCAN. The screening is the energy as a share of the bare nuclei's repulsion. The spin is the excess of electrons with one spin over those with the other, or 2S. Where S² is well over S(S + 1), the determinant mixes several spin states, and its spin needn't be the true ground state's. Other methods' spins are given where their lowest configuration's differs. A dipole is positive if the second atom's end is. The next configuration's energy is over the lowest's, and is given only where one that was run lies within 1 eV. It has to differ in its numbers of σ, π, δ or φ electrons, or of doubly filled orbitals.", "values": [{"distance_Å": 0.2, "screening": 0.255, "electrons": "21 σ, 23 π, 6 δ", "spin": 4, "S²": 6.02, "highest_filled_level_eV": -4.51, "dipole_D": 1.54, "spin_in_other_methods": {"LDA": 2}, "next_configuration_eV": 0.39, "starts_tried": 22}, {"distance_Å": 0.25, "screening": 0.194, "electrons": "22 σ, 24 π, 4 δ", "spin": 0, "S²": 0.63, "highest_filled_level_eV": -4.58, "dipole_D": 0.84, "next_configuration_eV": 0.42, "starts_tried": 10}, {"distance_Å": 0.3, "screening": 0.149, "electrons": "22 σ, 24 π, 4 δ", "spin": 0, "S²": 0.69, "highest_filled_level_eV": -5.05, "dipole_D": 0.22, "next_configuration_eV": 0.37, "starts_tried": 10}, {"distance_Å": 0.35, "screening": 0.118, "electrons": "22 σ, 24 π, 4 δ", "spin": 0, "S²": 0.54, "highest_filled_level_eV": -5.37, "dipole_D": 0.63, "spin_in_other_methods": {"Hartree–Fock": 2}, "next_configuration_eV": 0.23, "starts_tried": 13}, {"distance_Å": 0.4, "screening": 0.0952, "electrons": "22 σ, 24 π, 4 δ", "spin": 0, "S²": 0.0, "highest_filled_level_eV": -6.06, "dipole_D": -1.21, "starts_tried": 9}, {"distance_Å": 0.45, "screening": 0.0779, "electrons": "23 σ, 23 π, 4 δ", "spin": 2, "S²": 2.02, "highest_filled_level_eV": -4.84, "dipole_D": -2.86, "next_configuration_eV": 0.66, "starts_tried": 20}, {"distance_Å": 0.5, "screening": 0.0612, "electrons": "24 σ, 22 π, 4 δ", "spin": 2, "S²": 2.01, "highest_filled_level_eV": -4.62, "dipole_D": -1.08, "starts_tried": 13}, {"distance_Å": 0.6, "screening": 0.0372, "electrons": "24 σ, 22 π, 4 δ", "spin": 2, "S²": 2.01, "highest_filled_level_eV": -3.89, "dipole_D": -3.07, "starts_tried": 15}, {"distance_Å": 0.7, "screening": 0.0235, "electrons": "24 σ, 22 π, 4 δ", "spin": 2, "S²": 2.02, "highest_filled_level_eV": -3.86, "dipole_D": -3.79, "starts_tried": 16}, {"distance_Å": 0.8, "screening": 0.0154, "electrons": "24 σ, 22 π, 4 δ", "spin": 2, "S²": 2.02, "highest_filled_level_eV": -3.96, "dipole_D": -4.18, "next_configuration_eV": 0.46, "starts_tried": 18}, {"distance_Å": 0.9, "screening": 0.0103, "electrons": "24 σ, 21 π, 5 δ", "spin": 2, "S²": 2.03, "highest_filled_level_eV": -2.82, "dipole_D": -3.65, "next_configuration_eV": 0.2, "starts_tried": 22}, {"distance_Å": 1.0, "screening": 0.00675, "electrons": "24 σ, 21 π, 5 δ", "spin": 2, "S²": 2.03, "highest_filled_level_eV": -3.24, "dipole_D": -3.88, "next_configuration_eV": 0.46, "starts_tried": 23}, {"distance_Å": 1.1, "screening": 0.00425, "electrons": "24 σ, 21 π, 5 δ", "spin": 2, "S²": 2.03, "highest_filled_level_eV": -3.21, "dipole_D": -3.91, "next_configuration_eV": 0.26, "starts_tried": 20}, {"distance_Å": 1.2, "screening": 0.00255, "electrons": "24 σ, 21 π, 5 δ", "spin": 2, "S²": 2.02, "highest_filled_level_eV": -3.13, "dipole_D": -3.87, "next_configuration_eV": 0.09, "starts_tried": 43}, {"distance_Å": 1.3, "screening": 0.00142, "electrons": "25 σ, 20 π, 5 δ", "spin": 2, "S²": 2.01, "highest_filled_level_eV": -3.43, "dipole_D": -0.86, "spin_in_other_methods": {"Hartree–Fock": 0}, "next_configuration_eV": 0.06, "starts_tried": 44}, {"distance_Å": 1.4, "screening": 0.000681, "electrons": "25 σ, 20 π, 5 δ", "spin": 2, "S²": 2.01, "highest_filled_level_eV": -3.5, "dipole_D": -0.92, "next_configuration_eV": 0.16, "starts_tried": 45}, {"distance_Å": 1.5, "screening": 0.000208, "electrons": "25 σ, 20 π, 5 δ", "spin": 2, "S²": 2.01, "highest_filled_level_eV": -3.53, "dipole_D": -1.04, "spin_in_other_methods": {"Hartree–Fock": 0, "MP2": 0}, "next_configuration_eV": 0.23, "starts_tried": 47}, {"distance_Å": 1.6, "screening": -9.62e-05, "electrons": "25 σ, 20 π, 5 δ", "spin": 2, "S²": 2.02, "highest_filled_level_eV": -3.55, "dipole_D": -1.19, "spin_in_other_methods": {"Hartree–Fock": "0, though it failed on another state, which may be lower", "MP2": "0, though it failed on another state, which may be lower", "CCSD(T)": "0, though it failed on another state, which may be lower"}, "next_configuration_eV": 0.28, "starts_tried": 45}, {"distance_Å": 1.8, "screening": -0.000422, "electrons": "25 σ, 20 π, 5 δ", "spin": 2, "S²": 2.03, "highest_filled_level_eV": -3.55, "dipole_D": -1.52, "spin_in_other_methods": {"Hartree–Fock": 0}, "next_configuration_eV": 0.32, "starts_tried": 45}]}, "convergence_with_the_basis": [{"distance_Å": 0.35, "r²SCAN_eV": {"double_zeta": 3032.1, "triple_zeta": 2983.2, "quadruple_zeta": 2981.0}, "triple_over_quadruple_in_%": 0.1}, {"distance_Å": 0.7, "r²SCAN_eV": {"double_zeta": 305.4, "triple_zeta": 298.0, "quadruple_zeta": 297.5}, "triple_over_quadruple_in_%": 0.2}, {"distance_Å": 1.1, "r²SCAN_eV": {"double_zeta": 35.37, "triple_zeta": 34.31, "quadruple_zeta": 34.17}, "triple_over_quadruple_in_%": 0.4}, {"distance_Å": 1.4, "r²SCAN_eV": {"double_zeta": 4.399, "triple_zeta": 4.312, "quadruple_zeta": 4.312}, "triple_over_quadruple_in_%": 0.0}], "against_VASP": {"about": "How close VASP's PAW files can come. These are other runs than those above: r²SCAN without spin and with Fermi smearing of 0.3 eV, for the pair and its atoms, so that both codes treat spin and occupations alike. The values are free energies. VASP had its PBE-made files, a cubic box of 11 Å and the stated cutoff. Its error is against PySCF with all electrons, and includes those of its frozen cores, its overlapping spheres, its cutoff and its box, and that of PySCF's basis. The box's reached 3.5% in tests with Cs, at 3 eV. VASP's error is given as a percentage only where the all-electron repulsion is over 3 eV. A null is a run that didn't converge or finish, as VASP's may not where its spheres overlap far.", "values": [{"distance_Å": 0.8, "all_electrons_eV": 169.8, "VASP_eV": {"Ti and Ni at 400 eV": 92.98, "Ti_pv and Ni_pv at 400 eV": 272.8, "Ti_sv_GW and Ni_sv_GW at 900 eV": 266.8}, "error_in_%": {"Ti and Ni at 400 eV": -45.2, "Ti_pv and Ni_pv at 400 eV": 60.7, "Ti_sv_GW and Ni_sv_GW at 900 eV": 57.2}}, {"distance_Å": 0.9, "all_electrons_eV": 99.89, "VASP_eV": {"Ti and Ni at 400 eV": 57.66, "Ti_pv and Ni_pv at 400 eV": 160.5, "Ti_sv_GW and Ni_sv_GW at 900 eV": 143.3}, "error_in_%": {"Ti and Ni at 400 eV": -42.3, "Ti_pv and Ni_pv at 400 eV": 60.7, "Ti_sv_GW and Ni_sv_GW at 900 eV": 43.4}}, {"distance_Å": 1.0, "all_electrons_eV": 58.29, "VASP_eV": {"Ti and Ni at 400 eV": 34.02, "Ti_pv and Ni_pv at 400 eV": 90.41, "Ti_sv_GW and Ni_sv_GW at 900 eV": 75.31}, "error_in_%": {"Ti and Ni at 400 eV": -41.6, "Ti_pv and Ni_pv at 400 eV": 55.1, "Ti_sv_GW and Ni_sv_GW at 900 eV": 29.2}}, {"distance_Å": 1.1, "all_electrons_eV": 32.73, "VASP_eV": {"Ti and Ni at 400 eV": 19.43, "Ti_pv and Ni_pv at 400 eV": 49.15, "Ti_sv_GW and Ni_sv_GW at 900 eV": 38.98}, "error_in_%": {"Ti and Ni at 400 eV": -40.6, "Ti_pv and Ni_pv at 400 eV": 50.2, "Ti_sv_GW and Ni_sv_GW at 900 eV": 19.1}}, {"distance_Å": 1.2, "all_electrons_eV": 17.24, "VASP_eV": {"Ti and Ni at 400 eV": 11.03, "Ti_pv and Ni_pv at 400 eV": 25.84, "Ti_sv_GW and Ni_sv_GW at 900 eV": 19.48}, "error_in_%": {"Ti and Ni at 400 eV": -36.0, "Ti_pv and Ni_pv at 400 eV": 49.9, "Ti_sv_GW and Ni_sv_GW at 900 eV": 13.0}}, {"distance_Å": 1.3, "all_electrons_eV": 8.094, "VASP_eV": {"Ti and Ni at 400 eV": 6.166, "Ti_pv and Ni_pv at 400 eV": 12.83, "Ti_sv_GW and Ni_sv_GW at 900 eV": 8.857}, "error_in_%": {"Ti and Ni at 400 eV": -23.8, "Ti_pv and Ni_pv at 400 eV": 58.5, "Ti_sv_GW and Ni_sv_GW at 900 eV": 9.4}}, {"distance_Å": 1.4, "all_electrons_eV": 2.805, "VASP_eV": {"Ti and Ni at 400 eV": 2.965, "Ti_pv and Ni_pv at 400 eV": 5.544, "Ti_sv_GW and Ni_sv_GW at 900 eV": 3.066}}, {"distance_Å": 1.5, "all_electrons_eV": -0.218, "VASP_eV": {"Ti and Ni at 400 eV": 0.518, "Ti_pv and Ni_pv at 400 eV": 1.393, "Ti_sv_GW and Ni_sv_GW at 900 eV": -0.103}}, {"distance_Å": 1.6, "all_electrons_eV": -1.926, "VASP_eV": {"Ti and Ni at 400 eV": -1.311, "Ti_pv and Ni_pv at 400 eV": -1.013, "Ti_sv_GW and Ni_sv_GW at 900 eV": -1.85}}, {"distance_Å": 1.8, "all_electrons_eV": -3.35, "VASP_eV": {"Ti and Ni at 400 eV": -3.181, "Ti_pv and Ni_pv at 400 eV": -3.087, "Ti_sv_GW and Ni_sv_GW at 900 eV": -3.298}}, {"distance_Å": 2.0, "all_electrons_eV": -3.555, "VASP_eV": {"Ti and Ni at 400 eV": -3.53, "Ti_pv and Ni_pv at 400 eV": -3.46, "Ti_sv_GW and Ni_sv_GW at 900 eV": -3.517}}, {"distance_Å": 2.2, "all_electrons_eV": -3.273, "VASP_eV": {"Ti and Ni at 400 eV": -3.267, "Ti_pv and Ni_pv at 400 eV": -3.226, "Ti_sv_GW and Ni_sv_GW at 900 eV": -3.242}}]}, "notes_on_the_results": {"doubts": ["The free Ni atom was run several times, for different pairs, and ended in determinants within 0.001 eV of each other, which differ in how its open shell is filled. Their highest filled levels run from -5.02 to -4.99 eV, so that level is unsure by 0.6%.", "At 1.8 Å a coupled-cluster amplitude is over 0.25, so one determinant describes the pair poorly, and MP2 and CCSD(T) are less sure there.", "At 1.2, 1.3, 1.4, 1.5, 1.6, 1.8 Å MP2 is over 1.5 eV and over 10% from CCSD(T), so its second order isn't enough there."]}, "run_times": ["a free atom's levels in PySCF, in r²SCAN and then Hartree–Fock, to choose its frozen core, 2 runs (1 atoms): 5 to 14 s each on 16 vCPUs (AMD EPYC).", "all-electron runs of a free atom in PySCF: a search of its configurations in r²SCAN, and then LDA, PBE0, ωB97M-V, Hartree–Fock, MP2 and CCSD(T), 2 runs (1 atoms): 123 to 135 s each on 16 vCPUs (AMD EPYC).", "all-electron runs of the pair at each distance in PySCF: a search of its configurations in r²SCAN, and then LDA, PBE0, ωB97M-V, Hartree–Fock, MP2 and CCSD(T) (2 atoms): 9,778 s on 32 vCPUs (Intel Xeon).", "a search of the pair's configurations, in all-electron Hartree–Fock in PySCF (2 atoms): 1,836 s on 16 vCPUs (Intel Xeon).", "all-electron runs of a free atom in PySCF, from each high-spin filling of its s and d orbitals: r²SCAN, LDA, PBE0, ωB97M-V, Hartree–Fock, MP2 and CCSD(T), 2 runs (1 atoms): 83 to 142 s each on 16 vCPUs (AMD EPYC, Intel Xeon).", "a wider search of the pair's configurations, in all-electron r²SCAN in PySCF (2 atoms): 1,913 s on 32 vCPUs (AMD EPYC).", "all-electron r²SCAN single points without spin in PySCF, of the pair and its atoms (2 atoms): 163 s on 16 vCPUs (AMD EPYC)."]}